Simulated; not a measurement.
{"formula": "Ca2Ag3Sn", "space_group": "Fmmm", "property": "plasma frequency and Fermi velocity", "method": {"name": "r²SCAN", "program": "The DFT code and BoltzTraP2 26.3.1", "known_error": "In our tests on 28 metals, its plasma frequencies missed the measured ones by 13% in the median and were mostly too high, most of all in the magnets Fe and FeSn, at 1.7 and 2.6 times the measured."}, "notes": ["BoltzTraP2 interpolated the bands from 861 irreducible k-points. The sums over the Fermi surface are at 300 K, without spin–orbit coupling. The plasma frequency is Drude's, unscreened. All electrons are taken to have one mean free path λ, which isn't calculated. Correlations that make electrons heavier are left out."], "values": {"plasma_frequency_eV": 3.88, "rms_fermi_velocity_1e5_m_per_s": 6.75, "resistivity_times_mean_free_path_1e-16_ohm_m2": 23.5, "lowest_plasma_frequency_eV": 3.46, "highest_plasma_frequency_eV": 4.59, "resistivity_times_mean_free_path_along_best_axis_1e-16_ohm_m2": 16.2, "resistivity_times_mean_free_path_along_worst_axis_1e-16_ohm_m2": 30.6}, "structure": {"cell": {"a": 7.316, "b": 9.516, "c": 16.675}, "sites": [["Ca", "8f", 0.25, 0.25, 0.25], ["Ca", "8g", 0.2424, 0, 0], ["Ag", "8i", 0, 0, 0.1669], ["Ag", "16m", 0, 0.2488, 0.0822], ["Sn", "8i", 0, 0, 0.335]], "relaxed_in": "r²SCAN", "starting_structure": "a calculated one from the Alexandria database"}, "ground_state": {"method": "r²SCAN", "program": "dft", "energy_above_hull_meV_per_atom": 67, "magnetic_order": "none"}, "notes_on_the_results": {"notes": ["The plasma frequency is 4.59 eV along a, 3.47 along c and 3.46 along b, with a root mean square of 3.88. On their own k-mesh, these sums have 0.31 states per eV and atom at the Fermi level.", "The resistivity times λ is 16.2 × 10⁻¹⁶ Ω m² along a, 30.0 along b and 30.6 along c, with a harmonic mean of 23.5."]}, "run_times": {"this_property": ["r²SCAN single point with band energies, 7 runs (12 atoms, 189 k-points): from 13 s (bands at 56 k-points) to 47 s (bands at 861 k-points) on 16 vCPUs (AMD EPYC), summing to 3.9 min.", "BoltzTraP2, band interpolation and Boltzmann transport, 4 runs (12 atoms, 5 bands): from 3 s (56 irreducible k-points) to 9 s (861 irreducible k-points) on 4 vCPUs (Intel Xeon), summing to 22 s.", "Together these used 63 vCPU-minutes."]}}